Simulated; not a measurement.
{"formula": "YPtAs", "space_group": "P6_3/mmc", "property": "Raman spectrum", "method": {"name": "harmonic modes at Γ, from force constants by perturbation theory in r²SCAN", "program": "The DFT code, with our own scripts for the modes and their symmetries", "known_error": "In our tests on 8 metals, half of 23 measured Raman lines were met within 2.1%, but three were 13 to 15% off."}, "notes": ["Only a few kinds of bond are examined in naming a mode's motion, so it may also stretch others.", "The lines' areas aren't calculated.", "The k-points can move a metal's low modes far: in our tests a denser mesh raised one by half in one metal, and made a large imaginary one real in another.", "The values leave out spin–orbit coupling."], "caution": "Some of these results are doubtful; see the notes after them.", "structure": {"cell": {"a": 4.268, "c": 15.354}, "sites": [["Y", "2a", 0, 0, 0], ["Y", "2b", 0, 0, 0.25], ["Pt", "4f", "1/3", "2/3", 0.1346], ["As", "4f", "1/3", "2/3", 0.6172]], "relaxed_in": "r²SCAN", "starting_structure": "a calculated one from the Materials Project"}, "values": {"lines_allowed_by_symmetry": 7, "strongest_line_cm-1": null, "strongest_line_percent_of_area": null, "strongest_line_efficiency_1e-9_per_cm_per_sr": null, "total_efficiency_1e-9_per_cm_per_sr": null, "lines": [{"frequency_cm-1": 42, "symmetry": "E2g", "kinetic_energy_and_motion": "Pt 65%, As 19%, Y 16%"}, {"frequency_cm-1": 65, "symmetry": "E1g", "kinetic_energy_and_motion": "Pt 80%, As 20%"}, {"frequency_cm-1": 71, "symmetry": "A1g", "kinetic_energy_and_motion": "Pt 96%"}, {"frequency_cm-1": 119, "symmetry": "E2g", "kinetic_energy_and_motion": "Y 83%, Pt 15%"}, {"frequency_cm-1": 135, "symmetry": "A1g", "kinetic_energy_and_motion": "As 96%"}, {"frequency_cm-1": 214, "symmetry": "E1g", "kinetic_energy_and_motion": "As 80%, Pt 20%; stretches Pt–As"}, {"frequency_cm-1": 217, "symmetry": "E2g", "kinetic_energy_and_motion": "As 80%, Pt 20%; stretches Pt–As"}], "optical_modes_by_where_symmetry_allows_them": {"Raman": "2A1g + 2E1g + 3E2g", "infrared": "3A2u + 3E1u", "neither Raman nor infrared": "3B1g + 3B2u + 3E2u"}}, "ground_state": {"method": "r²SCAN", "program": "dft", "energy_above_hull_meV_per_atom": 0, "magnetic_order": "none"}, "notes_on_the_results": {"notes": ["In r²SCAN the crystal has no gap, so any laser would be in resonance.", "A separate calculation of its harmonic spectrum, by frozen waves, found no imaginary mode at its own wavevectors."]}, "run_times": {"this_property": ["r²SCAN DFPT Γ-point phonons with their ground state (12 atoms, 576 k-points): 13 min on 16 vCPUs (AMD EPYC)."]}}